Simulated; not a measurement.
{"formula": "Nb13W3", "space_group": "Amm2", "property": "electric field gradients and quadrupole couplings", "method": {"name": "r²SCAN", "program": "dft", "known_error": "In our tests on 74 crystals, 83 quadrupole couplings of various elements lay typically 10% from the measured ones, and within 25% four times in five, though small ones can be far off."}, "notes": ["The gradients are for atoms at rest. Vzz is the tensor's principal value of largest size. A coupling is the size of eQVzz/h, for the isotope's tabulated quadrupole moment Q (Stone, IAEA, INDC(NDS)-0833, 2021). A site's number counts its element's sites in the structure's order.", "Spin–orbit coupling is left out, which can move the gradients at and beside W. In our tests it moved some heavy elements' by next to nothing, and Bi's in Bi₂Se₃ by over half.", "We haven't compared a gradient at W1 and W2 with measurement, so the known error doesn't cover it."], "caution": "Some of these results are doubtful; see the notes after them.", "structure": {"cell": {"a": 6.532, "b": 9.276, "c": 9.266}, "sites": [["Nb", "2a", 0, 0, 0], ["Nb", "2a", 0, 0, 0.4921], ["Nb", "2b", 0.5, 0, 0.0007], ["Nb", "4c", 0.2521, 0, 0.744], ["Nb", "4d", 0, 0.2458, 0.2462], ["Nb", "4e", 0.5, 0.2463, 0.2461], ["Nb", "8f", 0.2522, 0.2478, 0.4961], ["W", "2b", 0.5, 0, 0.4911], ["W", "4c", 0.2525, 0, 0.2485]], "relaxed_in": "r²SCAN", "starting_structure": "a calculated one from the Alexandria database"}, "values": {"sites": {"Nb1": {"Vzz_1e21_V_per_m2": 2.17, "asymmetry": 0.9, "Vzz_axis": "along b", "isotope": "93Nb", "quadrupole_coupling_size_MHz": 16.8, "highest_NQR_line_MHz": 2.6}, "Nb2": {"Vzz_1e21_V_per_m2": 2.26, "asymmetry": 0.65, "Vzz_axis": "along b", "isotope": "93Nb", "quadrupole_coupling_size_MHz": 17.5, "highest_NQR_line_MHz": 2.81}, "Nb3": {"Vzz_1e21_V_per_m2": -2.07, "asymmetry": 0.89, "Vzz_axis": "along c", "isotope": "93Nb", "quadrupole_coupling_size_MHz": 16.0, "highest_NQR_line_MHz": 2.49}, "Nb4": {"Vzz_1e21_V_per_m2": -2.23, "asymmetry": 0.12, "Vzz_axis": "along its bonds to Nb and W", "isotope": "93Nb", "quadrupole_coupling_size_MHz": 17.3, "highest_NQR_line_MHz": 2.88}, "Nb5": {"Vzz_1e21_V_per_m2": 2.22, "asymmetry": 0.75, "Vzz_axis": "along c", "isotope": "93Nb", "quadrupole_coupling_size_MHz": 17.1, "highest_NQR_line_MHz": 2.72}, "Nb6": {"Vzz_1e21_V_per_m2": 2.1, "asymmetry": 0.88, "Vzz_axis": "along c", "isotope": "93Nb", "quadrupole_coupling_size_MHz": 16.3, "highest_NQR_line_MHz": 2.53}, "Nb7": {"Vzz_1e21_V_per_m2": -2.13, "asymmetry": 0.19, "Vzz_axis": "along its bonds to Nb and W", "isotope": "93Nb", "quadrupole_coupling_size_MHz": 16.4, "highest_NQR_line_MHz": 2.73}, "W1": {"Vzz_1e21_V_per_m2": 4.25, "asymmetry": 0.77}, "W2": {"Vzz_1e21_V_per_m2": -4.42, "asymmetry": 0.57}}}, "ground_state": {"method": "r²SCAN", "program": "dft", "energy_above_hull_meV_per_atom": 11, "magnetic_order": "none"}, "notes_on_the_results": {"notes": ["At Nb2, a coarser mesh of k-points changes the gradient by 11%.", "At Nb3, a coarser mesh of k-points changes the gradient by 9%.", "At Nb6, a coarser mesh of k-points changes the gradient by 6%.", "At Nb7, a coarser mesh of k-points changes the gradient by 13%.", "By Löwdin's projections, Nb2's d orbitals hold 4.36 electrons, and dxy + dx²−y² − (dxz + dyz)/2 − dz² is −0.01, with z along the axis of Vzz; Nb4's d orbitals hold 4.36 electrons, and dxy + dx²−y² − (dxz + dyz)/2 − dz² is +0.01, with z along the axis of Vzz; Nb5's d orbitals hold 4.35 electrons, and dxy + dx²−y² − (dxz + dyz)/2 − dz² is −0.01, with z along the axis of Vzz. These counts move charge from anions to cations, so they compare only between sites with like neighbours, and to about 0.03 electron. A positive imbalance makes Vzz more positive, but uneven p orbitals, which aren't counted, often outweigh it.", "At W1 and W2, a coarser mesh of k-points may change the gradient by up to a quarter, or by 0.04 × 10²¹ V/m² where it is small.", "Where the asymmetry is near 1, Vzz's sign and axis say little."]}, "run_times": {"this_property": ["r²SCAN single point with electric field gradients, 2 runs (16 atoms): 19 s (320 k-points) and 36 s (700 k-points) on 16 vCPUs (AMD EPYC).", "r²SCAN single point (16 atoms, 320 k-points): 27 s on 16 vCPUs (AMD EPYC).", "Together these used 22 vCPU-minutes."]}}